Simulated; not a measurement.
{"formula": "Ni2AuGa2", "space_group": "P4/mbm", "property": "Bader charges", "method": {"name": "r²SCAN, with Bader's analysis of the density", "program": "our DFT code", "known_error": "In our tests on over 100 crystals, our DFT code's and VASP's mean charges of an element differed by 0.01 e in the median, and by about 0.3 e at most, in perchlorates, where our DFT code's match a calculation with all the electrons."}, "notes": ["A Bader charge is not an oxidation state: in a salt it's usually smaller, and in an alloy it also counts how the atoms share the space.", "Our own script averages the atoms' charges, and gives any maximum of the density on a bond between two like atoms of a non-metal or metalloid to those atoms.", "Electrons between the atoms, as in an electride, count as an atom's unless the density has a maximum there.", "The values leave out spin–orbit coupling."], "structure": {"cell": {"a": 6.912, "c": 2.793}, "sites": [["Ni", "4g", 0.1466, 0.6466, 0], ["Au", "2b", 0, 0, 0.5], ["Ga", "4h", 0.3545, 0.8545, 0.5]], "relaxed_in": "r²SCAN", "starting_structure": "a calculated one from the Alexandria database"}, "values": {"mean_charges_e": {"Ni": -0.17, "Au": -0.41, "Ga": 0.38}, "mean_basin_volumes_Å3": {"Ni": 12.1, "Au": 18.8, "Ga": 11.9}}, "ground_state": {"method": "r²SCAN", "program": "our DFT code", "energy_above_hull_meV_per_atom": 69, "magnetic_order": "none"}, "run_times": {"this_property": ["Our DFT code, r²SCAN single point with Bader charges (10 atoms, 600 k-points): 56 s on 4 vCPUs (Intel Xeon)."]}}